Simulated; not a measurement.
{"material": "amorphous Zn₆₄In₂₂Zr₁₄ oxide", "nominal_atomic_percent": {"In": 9.78, "O": 55.56, "Zn": 28.44, "Zr": 6.22}, "how_its_cells_were_made": "The learned potential PET-MAD-S 1.6 cooled 6 melts of about 101 atoms (starting temperature 2800 to 3100 K) at 65 to 200 K/ps, with its pressure corrected to DFT's, to 45% of their starting temperature, and then to 300 K in a few ps. VASP, in r²SCAN+rVV10 without spin, then relaxed each glass's atoms and volume at 0 K. Springs kept the hot anions from pairing. So fast a quench leaves more disorder than a real glass has, and the composition may really crystallise or unmix.", "cells": 6, "density": {"method": "The volume that VASP's r²SCAN+rVV10 gave after the learned potential's quench.", "known_error": "It was 4% from the measured density (root mean square) in 45 oxide glasses and dense films.", "g_per_cm3": 5.94}, "thermal_conductivity": {"method": "Calculated by the harmonic theory of Allen and Feldman, in r²SCAN+rVV10 without spin, by our plane-wave PAW DFT code. That relaxed each cell's atoms again at its volume, to 0.003 eV/Å, and found its force constants by perturbation theory, at 500 eV and Γ. They were interpolated to 4×4×4 wavevectors, with the long-ranged forces of the Born charges. A mode's diffusivity sums its couplings to the others by the heat flux, and we gave that sum's delta function a Gaussian's standard deviation of 0.93 to 0.98 meV, which is four spacings of the lower half of the modes. The modes have Bose–Einstein statistics, and the structure is frozen at every temperature. Anharmonicity, the long free paths of sound waves, any electrons' heat and a film's interfaces are left out.", "known_error": "It usually reads low, and it failed its check on films. For about 55 bulk oxide glasses at room temperature, it gave a median 0.8 of the measured value, and 0.65 to 1.1 for eight in ten. About a quarter of those were measured as diffusivities, which we multiplied by our own heat capacities. For 19 oxide and nitride films the median was 0.8 too, but that range was 0.5 to 1.6, and it predicted the changes between one laboratory's films no better than assuming none. In–Zn and In–Ga–Zn oxides read 0.45 to 0.75, and no oxide of Hf or Zr could be checked. Other temperatures are nearly unchecked, and the cold values can be much lower still, as Si₃N₄'s was at 100 K.", "numerical_tests": "In tests on three to fourteen oxide cells each, other k-points, a higher cutoff or HSE06 moved the value at 300 K by under 2%. Twice the atoms moved Al₂O₃'s by 2%, and SiO₂'s by −1 ± 8%. VASP's force constants, with our own sum, agreed within 3% in two cells.", "at_300_k_w_per_m_k": 0.85, "its_standard_error_over_the_cells": 0.02, "by_cell_at_300_k_w_per_m_k": {"1": 0.829, "2": 0.88, "3": 0.822, "4": 0.899, "5": 0.805, "6": 0.865}, "thermal_diffusivity_at_300_k_mm2_per_s": 0.318, "by_temperature_w_per_m_k": {"100 K": 0.486, "150 K": 0.636, "200 K": 0.736, "250 K": 0.804, "300 K": 0.85, "400 K": 0.905, "500 K": 0.934, "600 K": 0.951}}, "minimum_thermal_conductivity": {"method": "Cahill and Pohl's formula, for comparison, with the speeds of sound from Voigt's averages of VASP's r²SCAN+rVV10 elastic constants. For those a learned potential proposed how the ions follow a strain.", "known_error": "For about 75 oxides and nitrides, the value at 300 K was a median 1.0 times the measured one, and 0.7 to 1.6 for eight in ten. Such cells' Young's moduli average about a fifth under the measured ones, so the speeds are probably a tenth low.", "longitudinal_and_transverse_speeds_km_per_s": [5.22, 2.56], "at_300_k_w_per_m_k": 0.95, "at_high_temperature_w_per_m_k": 1.1}, "thermodynamics": {"method": "Our harmonic sums over the same r²SCAN+rVV10 modes of our DFT code, at constant volume.", "known_error": "They weren't checked against measurements. They leave out anharmonicity, expansion, the glass transition and the configurational entropy.", "heat_capacity_j_per_g_k": {"100 K": 0.209, "150 K": 0.3, "200 K": 0.368, "250 K": 0.416, "300 K": 0.45, "400 K": 0.492, "500 K": 0.514, "600 K": 0.528}, "vibrational_entropy_at_300_k_j_per_k_and_mole_of_atoms": 22.9, "zero_point_energy_mev_per_atom": 58.9}, "vibrations": {"method": "Our sums over the same harmonic r²SCAN+rVV10 modes and Allen–Feldman diffusivities of our DFT code, with the cells pooled. A participation ratio is 1 where all atoms share a mode's energy equally.", "known_error": "They weren't checked against measurements. In four cells of various glasses, VASP's wavenumbers agreed within about 5 cm⁻¹ (root mean square). So small a cell describes the lowest band poorly, and overstates a localised mode's participation ratio.", "columns": ["per cent of the modes", "their mean diffusivity in mm²/s", "per cent of the conductivity at 300 K", "their mean participation ratio at Γ", "per cent of the infrared intensity at Γ, by the Born charges of every cell"], "by_wavenumber_per_cm": {"0 to 50": [1.9, 0.796, 6.1, 0.17, 0.3], "50 to 100": [10.3, 0.436, 17.5, 0.31, 1.3], "100 to 150": [13.5, 0.405, 20.9, 0.34, 1.7], "150 to 200": [9.5, 0.396, 13.9, 0.38, 3.3], "200 to 250": [8.6, 0.304, 9.3, 0.39, 5.1], "250 to 300": [7.5, 0.211, 5.4, 0.35, 10.3], "300 to 350": [6.8, 0.207, 4.6, 0.28, 17.2], "350 to 400": [6.6, 0.225, 4.5, 0.26, 19.2], "400 to 450": [7.2, 0.25, 5.0, 0.29, 15.8], "450 to 500": [7.0, 0.247, 4.5, 0.29, 9.4], "500 to 550": [6.6, 0.233, 3.6, 0.26, 6.3], "550 to 600": [5.8, 0.202, 2.5, 0.22, 4.4], "600 to 650": [4.9, 0.172, 1.6, 0.16, 2.9], "650 to 700": [2.5, 0.126, 0.6, 0.1, 2.0], "700 to 750": [0.9, 0.044, 0.1, 0.06, 0.6], "750 to 800": [0.3, 0.016, 0.0, 0.04, 0.3]}}, "dielectric_response": {"method": "Perturbation theory in r²SCAN+rVV10 by our DFT code, on a shifted 2×2×2 mesh, with the ions' part from the harmonic modes at Γ. One soft mode can dominate that part in a cell, so these are medians over every cell.", "known_error": "These weren't themselves checked against measurements. In 356 oxide cells both constants were a median 2% above those of a method in VASP, whose static constant erred by about 25% against measured oxides. That one was 1.6 to 1.8 times too high for five of nine films with much La or Zr, and only 0.4 to 0.6 of the four highest measured constants, those of Nb₂O₅, SrTa₂O₆, LaLuO₃ and a bismuth borate.", "electronic_dielectric_constant": 4.37, "static_dielectric_constant": 17.0, "mean_born_charges_e": {"In": 3.24, "O": -2.22, "Zn": 2.13, "Zr": 5.02}}, "notes_on_the_results": {"remarks": ["2 of the 6 melts showed Bragg peaks at first, and ended amorphous only when cooled again, faster."]}, "run_times": ["r²SCAN+rVV10 relaxation, perturbation theory with a field and Allen–Feldman sums in our DFT code, 6 runs (99 to 104 atoms): 636 to 727 s each on 16 vCPUs (AMD EPYC)."]}